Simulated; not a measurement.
{"formula": "Eu2BiH", "space_group": "P4/nmm", "property": "relaxed structure and formation energy", "method": {"name": "r²SCAN+rVV10", "program": "our DFT code"}, "notes": ["A learned potential took the relaxation's first steps, and DFT finished it. No distortion of lower symmetry was looked for, except any that an order of spins or orbitals brings, so the crystal may be unstable against one.", "The hull is built from a list of measured and predicted phases of these elements, in the same method. Most of those were relaxed by a learned potential and then loosely by DFT, which in a few left the potential's cell as it was.", "Without spin–orbit coupling, which lowers free atoms of Tl, Pb, Bi and Po, the cohesive energy is too high.", "The states at the Fermi level are averaged over about 0.1 eV.", "The formation energy leaves out zero-point energy, which matters with so much hydrogen.", "A label such as Eu1 counts that element's sites, in the structure's order.", "Our list of phases has no other structure of this formula, so none was compared.", "r²SCAN can make the volume of a compound of divalent Eu 5% too small."], "caution": "Some of these results are doubtful; see the notes after them.", "values": {"formation_energy_eV_per_atom": -1.002, "energy_above_hull_meV_per_atom": 0, "cohesive_energy_eV_per_atom": 3.42, "band_gap_eV": 0.0, "states_at_fermi_level_per_eV_per_atom": 0.35, "unenhanced_sommerfeld_coefficient_mJ_per_K2_per_mol_of_atoms": 0.82, "density_g_per_cm3": 8.39, "volume_Å3_per_atom": 25.43, "magnetic_order": "ferromagnetic", "kind_of_order_is_decided_in_this_method": true, "net_moment_μB_per_formula_unit": 14.0, "formation_energy_with_spin_orbit_eV_per_atom": -0.991, "band_gap_with_spin_orbit_eV": 0.0, "states_at_fermi_level_with_spin_orbit_per_eV_per_atom": null, "dimensions_of_bonding": 3, "is_polar": false, "nearest_neighbours_Å": {"Eu–H": 2.4, "Bi–H": 3.29}, "neighbours": {"Eu1": "4 H at 2.49 Å, 4 Eu at 3.35 Å and 4 Bi at 3.47 Å", "Eu2": "1 H at 2.40 Å and 5 Bi (1 at 3.36 and 4 at 3.41 Å)", "Bi": "1 H at 3.29 Å and 9 Eu (1 at 3.36, 4 at 3.41 and 4 at 3.47 Å)", "H": "5 Eu (1 at 2.40 and 4 at 2.49 Å) and 1 Bi at 3.29 Å [HEu₅ square pyramid]"}, "lowest_mixture_of_other_formulas": [{"formula": "EuH2", "space_group": "Pnma", "share_of_atoms": 0.375, "formation_energy_eV_per_atom": -0.713, "structure_is_from": "the Materials Project"}, {"formula": "Eu5Bi3", "space_group": "Pnma", "share_of_atoms": 0.333, "formation_energy_eV_per_atom": -1.081, "structure_is_by_analogy": true}, {"formula": "Eu4Bi3", "space_group": "I-43d", "share_of_atoms": 0.292, "formation_energy_eV_per_atom": -1.138, "structure_is_from": "the Materials Project"}], "energy_above_that_mixture_meV_per_atom": -43}, "structure": {"origin_choice": 2, "cell": {"a": 4.742, "c": 9.047}, "sites": [["Eu", "2a", 0.75, 0.25, 0], ["Eu", "2c", 0.25, 0.25, 0.3489], ["Bi", "2c", 0.25, 0.25, 0.7197], ["H", "2c", 0.25, 0.25, 0.0835]], "relaxed_in": "r²SCAN+rVV10", "before_relaxation": {"source": "a guess, made by putting other elements into another crystal's structure, and relaxing or resizing it with learned potentials", "space_group": "P4/nmm", "origin_choice": 2, "cell": {"a": 4.778, "c": 9.102}, "sites": [["Eu", "2a", 0.75, 0.25, 0], ["Eu", "2c", 0.25, 0.25, 0.3469], ["Bi", "2c", 0.25, 0.25, 0.7195], ["H", "2c", 0.25, 0.25, 0.0809]]}}, "notes_on_the_results": {"notes": ["The values with spin–orbit coupling rest on a further run, with no atom moved and the spins started along c. All the others leave it out. In our tests on six compounds, our DFT code and VASP differed by 0.01 eV per atom on average in the coupling's effect on the formation energy. The states vary steeply with energy near the Fermi level, so their average can be far from the density at that level itself.", "Through its 4 H, Eu1 shares edges with 4 Eu, and corners with 8 Eu (Eu–H–Eu 108 to 145°). Through its 1 H, Eu2 shares corners with 4 Eu (Eu–H–Eu 108°). That count leaves out Bi.", "The formation energy is relative to distorted bcc Eu (antiferromagnetic in r²SCAN+rVV10), rhombohedral Bi and H₂ molecules.", "The Eu₅Bi₃ in the mixture lies 10 meV per atom below a measured form, which is in space group P6_3/mcm (COD 4002407).", "The relaxed crystal is itself among the listed phases, one built by analogy with a form of Ba₂BiH.", "It has no gap, as the valence and conduction bands overlap, by at least 0.32 eV. r²SCAN puts europium's filled 4f states too high, which often closes a gap, and then makes its magnetic order unreliable. In that functional the crystal's electrons nearly fill whole bands, so the real one may well be a semiconductor.", "r²SCAN+rVV10 can choose the wrong magnetic order in a metal."], "on_the_method": {"known_error": "On compounds with a large volume per atom in our tests, it missed measured formation enthalpies by 0.06 eV per atom and volumes by 1.7% on average. Its competing phases and elements may have used any of our builds. Put on one zero, their energies agreed within 0.13 meV per atom in nine of ten, but about one magnetic run in fifty ended in another state."}}, "run_times": {"relaxation_and_ground_state": ["The learned potential PET-OMat, first guess at the structure, which DFT may not use (8 atoms): 8 s on 4 vCPUs (AMD EPYC).", "Our DFT code, r²SCAN+rVV10 single point, 5 runs (8 atoms, spin-polarised): from 14 s (75 k-points) to 30 s (216 k-points, light settings) on 4 vCPUs (Intel Xeon), summing to 1.8 min.", "Our DFT code, r²SCAN+rVV10 single point, 12 runs (spin-polarised): from 11 s (16 atoms, 108 k-points, light settings) to 81 s (16 atoms, 144 k-points, light settings) on 16 vCPUs (Intel Xeon), summing to 4.5 min.", "Our DFT code, r²SCAN+rVV10 relaxation (8 atoms, 192 k-points, spin-polarised, 4 steps): 12 s on 16 vCPUs (Intel Xeon).", "Our DFT code, r²SCAN+rVV10 single point with band energies, 4 runs (8 atoms, 512 k-points, spin-polarised): from 12 s (bands at 6 k-points) to 21 s (bands at 121 k-points) on 16 vCPUs (Intel Xeon), summing to 67 s.", "Our DFT code, r²SCAN+rVV10 single point with density of states (8 atoms, 108 k-points, 864-point k-mesh for the density of states, spin-polarised): 10 s on 16 vCPUs (Intel Xeon).", "Our DFT code, r²SCAN+rVV10+SOC single point with density of states (8 atoms, 108 k-points, 864-point k-mesh for the density of states): 37 s on 16 vCPUs (Intel Xeon).", "Together these used 1.9 vCPU-hours."]}}